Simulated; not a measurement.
{"fragment": "C", "formula": "C", "face": "MnP-type RhSi(011)", "about": "Part of a network of reactions for the thermal atomic layer deposition of RhSi on itself. The slab was cut from the crystal at rev-vdW-DF2's lattice (a = 5.570, b = 3.107, c = 6.393 Å), and is 7.0 Å thick, with its lowest 50% of atoms held and Si outermost. In rev-vdW-DF2 it had the lowest surface energy of 38 endings of 9 low-index faces that aren't polar, each in its smallest cell, at chemical potentials midway between those of the film's equilibria with its two neighbouring solids. In rev-vdW-DF2's tests of this slab with Cl, CO and an adatom, a finer k-mesh than the energies' moved an energy of adsorption by up to 0.02 eV (1.2%), and more held layers by 0.05 eV (3.8%), where the percentages are of those energies' mean size. The film is taken to be this form of the crystal, though it may grow in another, or be amorphous.", "method": "Plane-wave PAW DFT. rev-vdW-DF2 made the structures and vibrations, from starts that learned potentials proposed, and r²SCAN+rVV10, optB88-vdW and RPBE are single points on those structures. optB88-vdW is close kin to rev-vdW-DF2, so their agreement shows little, and RPBE has no dispersion, so it binds large fragments too weakly. A star marks what is adsorbed. Each fragment is alone in its cell on a clean face, where a film that grows is crowded and rough. Energies are electronic, with no zero-point energy unless they say so. The slab is Rh48Si48, with its lowest 48 atoms held, in a cell of 1.58 nm² by 20 Å, with a dipole correction. Its k-mesh is 2×2 shifted for structures and 2×2 shifted for energies, which are extrapolated from a Gaussian smearing of 0.2 eV. Each energy had a search for lower electronic states. rev-vdW-DF2's also tested for a magnet, and the other methods have spin only where it found one. Free molecules and solids were relaxed in rev-vdW-DF2 too, in cells and meshes of their own, and each method has one cutoff for them and the slab. Atoms count as bonded within 1.22 times the sum of their covalent radii plus 0.1 Å, and hollows of different stacking aren't told apart. Wavenumbers are with the slab held still, so by the reduced mass the stretch of a bond to one of its atoms is too low, by up to about half where that atom is much the lighter.", "search": "The learned potential PET-MAD relaxed 32 starts, which were made by docking it at random sites. Another learned potential relaxed 48 more starts. DFT relaxed 2 of the proposed structures.", "known_errors": ["Against 9 binding energies of H, O and small molecules on Ru, Rh and Ir, derived from measurements, the mean absolute error was 0.33 eV (29% of the mean size) in rev-vdW-DF2, 0.49 (43%) in r²SCAN+rVV10, 0.33 (29%) in optB88-vdW and 0.29 (25%) in RPBE. In rev-vdW-DF2, all of them were too strong. RPBE's error is mostly that of NH₃ and two alkanes, which it binds too weakly or not at all. In rev-vdW-DF2, 7 differences between them of over 0.2 eV (0.61 on average) were 25% off, and 100% had the right sign. So rev-vdW-DF2 missed our pass mark (0.2 eV and 25%, with differences under 50% off and 85% right in sign). Trends between faces are barely tested. No measured case had a halogen, a precursor or a large ligand, or was on Mo or a compound.", "A random 75 early fragments were searched again, about three times as hard and from another seed. In rev-vdW-DF2 that found a state over 0.1 eV lower (3% of a mean formation energy) in 6 of them, by at most 0.8 eV. The larger ones among them had had about 50 to 65 starts on PET-MAD, where later ones have 112."], "formation_energy_eV": {"reaction": "CH4(g) → C* + 2 H2(g)", "rev-vdW-DF2": 2.91, "r²SCAN+rVV10": 3.09, "optB88-vdW": 2.89, "RPBE": 3.13, "range": "0.24 eV, 8% of their mean size (0.20 eV without RPBE)", "signs": "agree"}, "in_rev-vdW-DF2": {"bonded": "C to 2 Rh and 2 Si", "bonds_to_the_slab_Å": {"C1–Si(s)": [1.84, 1.85], "C1–Rh(s)": [2.17, 2.18]}, "bader_charge_e": -1.67, "work_function_eV": {"clean": 4.84, "with_it": 4.93}, "d_band_centre_of_the_bonded_atoms_when_clean_eV": -2.06, "largest_move_of_a_slab_atom_Å": 0.3, "wavenumbers_cm-1": "289 476 770", "poses_and_their_eV_above_it_on_the_structures_mesh": [["C to 2 Rh and 2 Si", 0.0], ["C to 2 Rh and 2 Si", 0.42]], "structure_Å": "C1 0.00 0.00 0.84; Rh(s) -0.88 0.90 -0.94; Rh(s) 1.08 -1.07 -0.72; Si(s) 1.25 1.24 0.28; Si(s) -1.14 -1.33 0.27"}, "run_times": ["a search for a fragment's poses with the learned potential PET-MAD (97 atoms): 48 s on 16 vCPUs (AMD EPYC).", "relaxations with a learned potential, and not DFT (97 atoms): 14 s on one shared H100.", "rev-vdW-DF2 relaxation of a slab, 3 runs (96 to 97 atoms): 34 to 65 s each on 16 vCPUs (AMD EPYC).", "rev-vdW-DF2 single point on a slab, with a search for lower electronic states, 3 runs (96 to 97 atoms): 21 to 223 s each on 16 vCPUs (AMD EPYC).", "r²SCAN+rVV10 single point on a slab, with a search for lower electronic states, 2 runs (96 to 97 atoms): 94 to 116 s each on 16 vCPUs (AMD EPYC).", "optB88-vdW single point on a slab, with a search for lower electronic states, 2 runs (96 to 97 atoms): 25 to 31 s each on 16 vCPUs (AMD EPYC).", "RPBE single point on a slab, with a search for lower electronic states, 2 runs (96 to 97 atoms): 17 to 24 s each on 16 vCPUs (AMD EPYC).", "rev-vdW-DF2 force constants of an adsorbate by finite differences in the DFT code (97 atoms): 84 s on 16 vCPUs (AMD EPYC)."]}